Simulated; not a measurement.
{"formula": "Sr7GeN6", "space_group": "Pbcn", "property": "point defect", "of": {"defect": "C on N's site", "site": ["N", "8d", 0.0448, 0.4043, 0.3559]}, "method": {"name": "HSE06 supercell at one k-point, with the atoms held where r²SCAN left them after a search in PBEsol, and corrected for its size", "program": "VASP 6.6.1, with our DFT code for the band gap and the permittivities, and pydefect 0.10.1 for the correction"}, "notes": ["Each charge's spin was chosen at a k-point that splits degenerate levels, and in PBEsol unless another came close there, so a higher one may be the true one. Only the nearest neighbours are listed, so longer bonds may be left out.", "The remaining notes are on the crystal's structure and ground state.", "The gap in r²SCAN is typically 20 to 30% too narrow, by our tests."], "structure": {"cell": {"a": 11.555, "b": 6.565, "c": 13.832}, "sites": [["Sr", "4c", 0, 0.0624, 0.25], ["Sr", "8d", 0.0383, 0.2367, 0.5211], ["Sr", "8d", 0.205, 0.3914, 0.1228], ["Sr", "8d", 0.2253, 0.3555, 0.8741], ["Ge", "4c", 0, 0.5725, 0.25], ["N", "8d", 0.0448, 0.4043, 0.3559], ["N", "8d", 0.1264, 0.2572, 0.7091], ["N", "8d", 0.1661, 0.0945, 0.9975]], "relaxed_in": "r²SCAN", "starting_structure": "a measured one from the Crystallography Open Database"}, "values": {"host_band_gap_eV": 2.15, "stable_charges": [1, 0, -1], "transition_levels": [{"charges": "+1/0", "above_valence_band_eV": 0.65, "below_conduction_band_eV": 1.51}, {"charges": "0/-1", "above_valence_band_eV": 1.4, "below_conduction_band_eV": 0.75}]}, "ground_state": {"method": "r²SCAN", "program": "our DFT code", "energy_above_hull_meV_per_atom": 0, "magnetic_order": "none"}, "notes_on_the_results": {"notes": ["Charges from +1 to −1 were calculated, in a supercell of 112 atoms whose images lie 13.1 Å apart. There, at one mean-value k-point, away from Γ, VASP relaxed eleven defect structures with PBEsol, and then, with r²SCAN, the best at each charge that the defect held. A relaxation stops, often at its first step in the second functional, once it is predicted to gain under 4 meV more in the first or 8 meV in the second, and that gain is counted. One that runs out of steps may have up to 50 meV left. The size correction (after Kumagai and Oba) uses a static permittivity of 17 to 20 by axis. Of three sites it is on the one that is lowest at a charge of −1, by 0.09 and 0.55 eV in PBEsol. Its other charges were started only there, and on another site its levels may differ.", "VASP then ran HSE06 on three of the defect's structures and on the perfect cell, with the atoms held. Those are the states that were stable in r²SCAN or might become so, and the hybrid hasn't tested any other charge. The valence-band top is the perfect cell's highest level, moved by r²SCAN's step from its k-point to the true top, and the gap of 2.2 eV is HSE06's by our DFT code.", "As the Fermi level rises through the gap, the defect's charge goes from +1 to 0, then −1. (+1/0) lies 0.65 eV above the valence-band top and 1.51 eV below the conduction-band bottom. (0/−1) lies 1.40 eV above the valence-band top and 0.75 eV below the conduction-band bottom.", "Counting from the valence-band top, the study from r²SCAN's energies, in the same gap, has (+1/0) at 0.77 eV; (0/−1) at 1.48 eV.", "At a charge of −1, it has 1 Ge at 1.96 Å and 3 Sr at 2.58 to 2.73 Å, where N had 1 Ge at 1.91 Å and 3 Sr at 2.54 to 2.73 Å. At a charge of 0, with one unpaired electron and 65% of the atoms' spin on one C, it has 1 Ge at 2.00 Å and 3 Sr at 2.68 to 2.79 Å, where N had 1 Ge at 1.91 Å and 3 Sr at 2.54 to 2.73 Å. At a charge of +1, with two unpaired electrons and 58% of the atoms' spin on one C, it has 1 Ge at 2.02 Å and 3 Sr at 2.74 to 2.80 Å, where N had 1 Ge at 1.91 Å and 3 Sr at 2.54 to 2.73 Å."], "on_the_method": {"known_error": "Only two deep acceptors' levels were checked, which were 0.06 and 0.13 eV deeper than measured."}}, "run_times": {"this_property": ["Our DFT code, r²SCAN single point (56 atoms, 8 k-points): 30 s on 4 vCPUs (AMD EPYC).", "Our DFT code, HSE06 single point with band energies (56 atoms, 6 k-points, bands at 1 k-point): 3.9 min on 32 vCPUs (AMD EPYC).", "Our DFT code, r²SCAN single point with band energies (56 atoms, 45 k-points, bands at 4 k-points): 21 s on 16 vCPUs (AMD EPYC).", "Our DFT code, r²SCAN DFPT Γ-point phonons, permittivity and Born charges with their ground state (56 atoms, 16 k-points, further k-points of its own for the field's response): 6.5 min on 16 vCPUs (AMD EPYC).", "pydefect, finite-size charge corrections, 13 runs: 2 to 3 s each on 4 vCPUs (AMD EPYC), summing to 31 s.", "Its runs, timed or not, include those on the perfect crystal, and the semilocal search for the defect's structures."]}}